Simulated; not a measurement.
{"step": "Al(C2H5)2Br* → Al(C2H5)Br* + C2H5*", "face": "Al₃Ti(110)", "about": "Part of a network of reactions for the thermal atomic layer deposition of Al3Ti on itself. The slab was cut from the crystal at rev-vdW-DF2's lattice (a = 3.833, c = 8.610 Å), and is 8.1 Å thick, with its lowest 57% of atoms held and Al outermost. In rev-vdW-DF2 it had the lowest surface energy of 23 endings of 9 low-index faces that aren't polar, each in its smallest cell, at chemical potentials midway between those of the film's equilibria with its two neighbouring solids. In rev-vdW-DF2's tests of this slab with Cl, CO and an adatom, a finer k-mesh than the energies' moved an energy of adsorption by up to 0.03 eV (1.9%), a wider cell (where the site was the same) by 0.007 eV (0.5%), and more held layers by 0.07 eV (4.5%), where the percentages are of those energies' mean size.", "method": "Plane-wave PAW DFT in our DFT code. rev-vdW-DF2 made the structures and vibrations, from starts that learned potentials proposed, and r²SCAN+rVV10, optB88-vdW and RPBE are single points on those structures. optB88-vdW is close kin to rev-vdW-DF2, so their agreement shows little, and RPBE has no dispersion, so it binds large fragments too weakly. A star marks what is adsorbed. Each fragment is alone in its cell on a clean face, where a film that grows is crowded and rough. Energies are electronic, with no zero-point energy unless they say so. The slab is Al66Ti18, with its lowest 48 atoms held, in a cell of 1.40 nm² by 25 Å, with a dipole correction. Its k-mesh is 2×2 shifted for structures and 3×3 shifted for energies, which are extrapolated from a Gaussian smearing of 0.2 eV. Each energy had a search for lower electronic states. rev-vdW-DF2's also tested for a magnet, and the other methods have spin only where it found one. Wavenumbers are with the slab held still, so by the reduced mass the stretch of a bond to one of its atoms is too low, by up to about half where that atom is much the lighter. Reactants and products are each at their lowest found, and apart, from runs that aren't among those timed here. Free molecules and solids were relaxed in rev-vdW-DF2 too, in cells and meshes of their own, and each method has one cutoff for them and the slab. Atoms count as bonded within 1.22 times the sum of their covalent radii plus 0.1 Å, and hollows of different stacking aren't told apart.", "search": "The learned potential PET-MAD began 18 scans and 40 guesses with the bonds half made, and refined the lowest, which it also tried at 24 other places. Another learned potential climbed from 32 copies of the lowest tops. DFT tried 2 of the lowest paths, and a lower one may exist. Moves between sites and conformers are taken to be faster than the step. One calculator jumped between all these structures, which is the likely cause of any warning on its trajectory's energy.", "known_errors": ["Against 15 barriers of small molecules on Ru, Rh, Ir and NiAl, derived from measurements (three are those of functionals that match molecular beams, one of them RPBE), the mean absolute error was 0.41 eV (46% of the mean size) in rev-vdW-DF2, 0.50 (55%) in r²SCAN+rVV10, 0.35 (39%) in optB88-vdW and 0.16 (18%) in RPBE. On average rev-vdW-DF2 put the 7 from the gas 0.56 eV (77%) too low, the 5 splittings on the surface 0.29 eV (31%) too low and the 3 recombinations 0.28 eV (22%) too high. In rev-vdW-DF2, 29 differences between them of over 0.2 eV (0.87 on average) were 58% off, and 86% had the right sign. So rev-vdW-DF2 missed our pass mark (0.2 eV and 25%, with differences under 50% off and 85% right in sign). RPBE met it. Trends between faces are barely tested. No measured case had a halogen, a precursor or a large ligand, or was on Mo or a silicide.", "In all 26 whole reactions that were checked against tabulated enthalpies (of metal halides, carbonyls and RuO₄), all four methods put the way from the gaseous precursor to the film too far uphill, by a mean 1.6 to 1.9 eV a molecule (47% to 57% of the mean size). Their spread doesn't show this error, and how it's shared among the steps is unknown.", "A random 162 steps were searched again on PET-MAD alone, about three times as hard and from another seed. In rev-vdW-DF2 its top was over 0.1 eV lower (about 14% of a typical barrier) in 24, and that much higher in 11. Only 10 of the lower ones were converged saddles that lead to the products, and those were at most 0.5 eV lower.", "As a test of the program alone, VASP made r²SCAN+rVV10 single points on the same structures for 1099 steps of smaller fragments without spin. Its barriers differed from our DFT code's by a mean 0.004 eV (0.6% of their mean size), and by at most 0.03."], "outcome": "On the lowest proposed path DFT found no saddle, and its start relaxed straight to the products. The top is no stationary point: DFT relaxed it with its reacting coordinates held where PET-MAD's path was highest, and with springs on any other bond within the adsorbate that was about to part.", "top_above_the_free_molecule_eV": {"rev-vdW-DF2": -1.44, "r²SCAN+rVV10": -1.56, "optB88-vdW": -1.42, "RPBE": -0.29, "range": "1.27 eV, 108% of their mean size (0.14 eV without RPBE)", "signs": "agree"}, "rates": {"about": "By transition-state theory, at kT/h over the highest in free energy of the top and the two sides, with no tunnelling, diffusion or count of equivalent paths. Where two fragments meet, a constant is per site, and is to be multiplied by both coverages. The adsorbate's atoms vibrate harmonically on a rigid slab, with imaginary modes and those under 50 cm⁻¹ raised to that, which understates the entropy of what is loosely bound.", "°C": [200, 300, 400], "backward": {"rev-vdW-DF2_zero_point_change_to_the_top_eV": 0.0, "rev-vdW-DF2_prefactor_over_the_top_at_300_°C_per_s": "4.4e+11", "log10_rate_constant_per_s": {"rev-vdW-DF2": [10.6, 10.7, 10.9], "r²SCAN+rVV10": [11.2, 11.3, 11.4], "optB88-vdW": [10.3, 10.6, 10.7], "RPBE": [8.3, 8.9, 9.3], "range": [2.9, 2.4, 2.1], "range_without_RPBE": [0.9, 0.7, 0.7]}}}, "in_rev-vdW-DF2": {"apart": {"Al(C2H5)Br*": "Al to 4 Al and 1 Ti; Br to 1 Al", "C2H5*": "C to 1 Al"}, "along_the_path": {"top": {"eV_against_the_top_on_the_structures_mesh": 0.0, "parting_Al1–C10_Å": 2.37, "bonded": "Al to 4 Al and 1 Ti; Br to 1 Al; C to 1 Al"}, "after": {"eV_against_the_top_on_the_structures_mesh": -0.17, "parting_Al1–C10_Å": 3.25, "bonded": "Al to 4 Al and 1 Ti; Br to 1 Al; C to 1 Al"}}, "at_the_top": {"bonds_to_the_slab_Å": {"Al1–Al(s)": [2.67, 2.97, 3.0, 3.17], "Al1–Ti(s)": [2.79], "Br2–Al(s)": [2.52], "C10–Al(s)": [2.15]}, "own_bonds_Å": {"Al1–Br2": 2.66, "Al1–C3": 2.0, "C3–C6": 1.53, "Al1–C10": 2.37, "C10–C13": 1.53}, "bader_charge_e": -1.07, "bader_charges_e": {"Al1": 1.27, "Br2": -0.8, "C3": -0.63, "C6": 0.02, "C10": -0.81, "C13": 0.03}, "work_function_eV": {"clean": 4.3, "with_it": 4.3}, "d_band_centre_of_the_bonded_atoms_when_clean_eV": 1.23, "largest_move_of_a_slab_atom_Å": 0.2, "wavenumbers_cm-1": "57i 33 49 56 71 99 107 114 140 153 154 193 218 235 271 277 353 480 557 603 878 901 933 941 982 992 1165 1169 1199 1211 1354 1363 1367 1389 1428 1429 1439 1448 2839 2894 2902 2904 2915 2927 2958 2960 2965 3020", "structure_Å": "Al1 0.00 0.00 1.52; Br2 1.67 -1.81 2.52; C3 -1.26 -0.33 3.04; H4 -1.49 -1.41 3.01; H5 -0.67 -0.19 3.96; C6 -2.56 0.48 3.10; H7 -3.15 0.23 4.00; H8 -2.38 1.57 3.13; H9 -3.20 0.28 2.23; C10 1.08 1.94 2.35; H11 0.15 1.82 2.93; H12 1.02 3.03 2.12; C13 2.30 1.70 3.24; H14 2.28 0.70 3.69; H15 3.24 1.78 2.68; H16 2.35 2.44 4.06; Ti(s) -0.15 -0.18 -1.26; Al(s) 1.26 1.95 0.20; Al(s) -1.50 -2.31 -0.04; Al(s) -1.53 1.98 -0.10; Al(s) 1.25 -2.33 0.09"}}, "notes": ["Al(C2H5)2Br* has no energy, as it relaxed to Al(C2H5)Br* + C2H5*.", "No barrier was sought between the gas and its adsorbed state."], "run_times": ["a search for a fragment's poses with the learned potential PET-MAD (100 atoms): 770 s on 16 vCPUs (AMD EPYC).", "a search for a step's saddles with the learned potential PET-MAD (100 atoms): 1,546 s on 16 vCPUs (Intel Xeon).", "rev-vdW-DF2 search for a saddle and its ends in our DFT code, with the learned potential PET-MAD choosing the steps, 2 runs (100 atoms): 105 to 925 s each on 16 vCPUs (AMD EPYC, Intel Xeon).", "rev-vdW-DF2 relaxation of a slab in our DFT code (84 atoms): 22 s on 16 vCPUs (AMD EPYC).", "rev-vdW-DF2 single point on a slab in our DFT code, with a search for lower electronic states, 3 runs (84 to 100 atoms): 16 to 281 s each on 16 vCPUs (AMD EPYC, Intel Xeon).", "r²SCAN+rVV10 single point on a slab in our DFT code, with a search for lower electronic states, 2 runs (84 to 100 atoms): 87 to 259 s each on 16 vCPUs (AMD EPYC).", "optB88-vdW single point on a slab in our DFT code, with a search for lower electronic states, 2 runs (84 to 100 atoms): 23 to 65 s each on 16 vCPUs (AMD EPYC, Intel Xeon).", "RPBE single point on a slab in our DFT code, with a search for lower electronic states, 2 runs (84 to 100 atoms): 21 to 41 s each on 16 vCPUs (AMD EPYC).", "searches for saddles and their ends with a learned potential, and not DFT (100 atoms): 41 s on one shared H100.", "rev-vdW-DF2 force constants of an adsorbate by finite differences in our DFT code, 3 runs (100 atoms): 413 to 1,058 s each on 16 vCPUs (AMD EPYC, Intel Xeon)."]}